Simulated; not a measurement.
{"formula": "Zr2(PO4)3", "space_group": "R-3c", "property": "band gap", "method": {"name": "HSE06, without phonons or spin–orbit coupling", "program": "dft", "known_error": "In our tests HSE06 and r²SCAN disagreed on which magnets are half-metals, as on Co₂MnSi and Co₂FeSi, and we have no test of one spin's gap against measurement."}, "notes": ["HSE06 exaggerates a metal's splitting of the spins, and can make a half-metal of one that really has no such gap, or no moments.", "The calculation keeps the crystal's symmetry, so it could miss a gap that needs orbitals or charges to order, or atoms to pair.", "The remaining notes are on the crystal's structure and ground state.", "r²SCAN can give a metal moments that are too large, or that the real one lacks, and can choose the wrong order."], "caution": "The crystal's structure or ground state is in some doubt; see the notes after the results.", "structure": {"cell": {"a": 8.957, "c": 22.931}, "sites": [["Zr", "12c", 0, 0, 0.1412], ["P", "18e", 0.2811, 0, 0.25], ["O", "36f", 0.0296, 0.1981, 0.1964], ["O", "36f", 0.0327, 0.2076, 0.9071]], "relaxed_in": "r²SCAN", "starting_structure": "a calculated one from the Materials Project"}, "values": {"band_gap_eV": 0.0, "gap_of_one_spin_eV": 6.62}, "ground_state": {"method": "r²SCAN", "program": "dft", "energy_above_hull_meV_per_atom": 61, "band_gap_eV": 0.0, "magnetic_order": "ferromagnetic", "kind_of_order_is_decided_in_this_method": false}, "notes_on_the_results": {"notes": ["It is a half-metal in HSE06: the majority spin has a gap of 6.62 eV, with the Fermi level about 0.3 eV above the gap's lower edge.", "In r²SCAN it is a half-metal too.", "The remaining notes are on the crystal's structure and ground state.", "The magnetic order is undecided, since the lowest states are too close to rank with confidence.", "The ground state's Fermi level lies about 0.1 eV below a gap of about 5.2 eV, with 2 holes between them for every 34 atoms. The crystal's carriers and moments are those of holes in its anions' p bands. A functional without exact exchange spreads such holes too far, and so can a hybrid on the same symmetric structure. A real crystal would probably trap them, on single anions or in bonds between two, and not be a magnetic metal."]}, "run_times": {"this_property": ["HSE06 single point with band energies (34 atoms, 3×3×3 k-mesh, bands at 6 k-points, spin-polarised): 1.9 min on 16 vCPUs (AMD EPYC)."]}}